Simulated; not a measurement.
{"formula": "Na2UGeSe4", "space_group": "P2/m", "property": "electric field gradients and quadrupole couplings", "method": {"name": "r²SCAN+rVV10", "program": "dft", "known_error": "In our tests on 74 crystals, none a known magnet or with a U, 83 quadrupole couplings lay typically 10% from the measured ones, but small ones can be far off, and in four salts with nearly degenerate d orbitals Fe's Mössbauer splittings were mostly 1.6 to 3 times too large."}, "notes": ["The gradients are for atoms at rest. Vzz is the tensor's principal value of largest size. A coupling is the size of eQVzz/h, for the isotope's tabulated quadrupole moment Q (Stone, IAEA, INDC(NDS)-0833, 2021). A site's number counts its element's sites in the structure's order.", "Spin–orbit coupling is left out, which can move the gradients at and beside U. In our tests it moved some heavy elements' by next to nothing, and Bi's in Bi₂Se₃ by over half.", "The gradients are those of the magnetic state, whose order, uneven filling of the orbitals or slight distortion can give a site a gradient or an asymmetry that the structure's symmetry forbids. Where it makes a site's atoms differ, the largest is given. An NQR line leaves out the hyperfine field of that order, which would split it.", "The remaining notes are on the crystal's structure and ground state.", "A partly filled 5f shell has several states in r²SCAN, and a calculation can end in one that is up to 0.1 eV per atom above the lowest, with another gap and another ranking of the magnetic orders.", "The ground state's moments on uranium are the spins alone, without the orbital moments that spin–orbit coupling brings. The real moments on uranium, and their order, may be quite different, or they may vanish.", "r²SCAN puts the filled 5f levels of uranium too high and the empty ones too low, so the real gap may be much wider than r²SCAN's.", "r²SCAN+rVV10 can choose the wrong magnetic order, or give one to a crystal that really has none."], "caution": "Some of these results are doubtful; see the notes after them.", "structure": {"cell": {"a": 7.139, "b": 4.147, "c": 7.132, "beta": 109}, "sites": [["Na", "1a", 0, 0, 0], ["Na", "1e", 0.5, 0.5, 0], ["U", "1f", 0, 0.5, 0.5], ["Ge", "1g", 0.5, 0, 0.5], ["Se", "2m", 0.2456, 0, 0.7314], ["Se", "2n", 0.2535, 0.5, 0.2745]], "relaxed_in": "r²SCAN+rVV10", "starting_structure": "a calculated one from the Alexandria database"}, "values": {"sites": {"Na1": {"Vzz_1e21_V_per_m2": -0.182, "asymmetry": 0.62, "Vzz_axis": "at 52° to its shortest bond (to Se)", "isotope": "23Na", "quadrupole_coupling_size_MHz": 0.457, "highest_NQR_line_MHz": 0.243}, "Na2": {"Vzz_1e21_V_per_m2": -0.096, "asymmetry": 0.34, "Vzz_axis": "at 48° to its shortest bond (to Se)", "isotope": "23Na", "quadrupole_coupling_size_MHz": 0.242, "highest_NQR_line_MHz": 0.123}, "U": {"Vzz_1e21_V_per_m2": null}, "Ge": {"Vzz_1e21_V_per_m2": 1.56, "asymmetry": 0.59, "isotope": "73Ge", "quadrupole_coupling_size_MHz": 7.39, "highest_NQR_line_MHz": 1.2}, "Se1": {"Vzz_1e21_V_per_m2": 9.32, "asymmetry": 0.19}, "Se2": {"Vzz_1e21_V_per_m2": -10.4, "asymmetry": 0.13}}}, "ground_state": {"method": "r²SCAN+rVV10", "program": "dft", "energy_above_hull_meV_per_atom": 38, "magnetic_order": "antiferromagnetic"}, "notes_on_the_results": {"notes": ["In 10²¹ V/m², Vzz comes out as +14.0 (asymmetry 0.81) at U. That isn't given as a value, since the f shell may be partly filled, and this calculation can't be relied on for which of its orbitals are filled.", "Where the asymmetry is near 1, Vzz's sign and axis say little."]}, "run_times": {"this_property": ["r²SCAN+rVV10 single point with electric field gradients (16 atoms, 120 k-points, spin-polarised): 81 s on 16 vCPUs (Intel Xeon)."]}}